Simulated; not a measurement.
{"series": "OCFO* → CO2* + F*, on the clean faces of conductors", "what_changes": "the face", "about": "These values are gathered from the members' own records, and the series may have further members that aren't given here. A pair of members is compared in the methods that have both. The methods disagree on it if two put it in opposite orders, each by more than any stated margin, and it's otherwise too close to tell if one is within that margin. Signs are counted likewise. A percentage is null where the mean size is within the margin. Agreement between methods doesn't show that they're right.", "quantities": [{"quantity": "the reaction's energy, in eV", "methods_and_checks": ["Plane-wave PAW DFT. rev-vdW-DF2 made the structures and vibrations, from starts that learned potentials proposed, and r²SCAN+rVV10, optB88-vdW and RPBE are single points on those structures. optB88-vdW is close kin to rev-vdW-DF2, so their agreement shows little, and RPBE has no dispersion, so it binds large fragments too weakly. A star marks what is adsorbed. Each fragment is alone in its cell on a clean face, where a film that grows is crowded and rough. Energies are electronic, with no zero-point energy unless they say so. Against 9 binding energies of H, O and small molecules on Ru, Rh and Ir, derived from measurements, the mean absolute error was 0.33 eV (29% of the mean size) in rev-vdW-DF2, 0.49 (43%) in r²SCAN+rVV10, 0.33 (29%) in optB88-vdW and 0.29 (25%) in RPBE. In rev-vdW-DF2, all of them were too strong. RPBE's error is mostly that of NH₃ and two alkanes, which it binds too weakly or not at all. In rev-vdW-DF2, 7 differences between them of over 0.2 eV (0.61 on average) were 25% off, and 100% had the right sign. So rev-vdW-DF2 missed our pass mark (0.2 eV and 25%, with differences under 50% off and 85% right in sign). Trends between faces are barely tested. No measured case had a halogen, a precursor or a large ligand, or was on Mo or a compound."], "members": [{"member": "Cu(111)", "rev-vdW-DF2": -0.13, "r²SCAN+rVV10": -0.1, "optB88-vdW": -0.19, "RPBE": -0.41}, {"member": "Ir(100)", "rev-vdW-DF2": 0.17, "r²SCAN+rVV10": 0.01, "optB88-vdW": 0.19, "RPBE": 0.51}], "agreement": {"margin": 0.05, "all methods but RPBE": {"on_each_member's_sign": {"agree": 1, "disagree": 0, "too_close_to_tell": 1}, "on_each_pair's_order": {"agree": 1, "disagree": 0}}, "all methods": {"on_each_member's_sign": {"agree": 1, "disagree": 0, "too_close_to_tell": 1}, "on_each_pair's_order": {"agree": 1, "disagree": 0}}, "r²SCAN+rVV10 against rev-vdW-DF2": {"on_each_member's_sign": {"agree": 1, "disagree": 0, "too_close_to_tell": 1}, "on_each_pair's_order": {"agree": 1, "disagree": 0}, "mean_difference": -0.065, "mean_absolute_difference_as_percent_of_the_mean_size": 63.3, "mean_absolute_difference_in_changes_between_members_as_percent_of_their_mean_size": 63.3}, "optB88-vdW against rev-vdW-DF2": {"on_each_member's_sign": {"agree": 2, "disagree": 0}, "on_each_pair's_order": {"agree": 1, "disagree": 0}, "mean_difference": -0.02, "mean_absolute_difference_as_percent_of_the_mean_size": 26.7, "mean_absolute_difference_in_changes_between_members_as_percent_of_their_mean_size": 26.7}, "RPBE against rev-vdW-DF2": {"on_each_member's_sign": {"agree": 2, "disagree": 0}, "on_each_pair's_order": {"agree": 1, "disagree": 0}, "mean_difference": 0.03, "mean_absolute_difference_as_percent_of_the_mean_size": 206.7, "mean_absolute_difference_in_changes_between_members_as_percent_of_their_mean_size": 206.7}}}, {"quantity": "the barrier, as the rise from the reactants to the highest of them, the top and the products, in eV", "methods_and_checks": ["Plane-wave PAW DFT. rev-vdW-DF2 made the structures and vibrations, from starts that learned potentials proposed, and r²SCAN+rVV10, optB88-vdW and RPBE are single points on those structures. optB88-vdW is close kin to rev-vdW-DF2, so their agreement shows little, and RPBE has no dispersion, so it binds large fragments too weakly. A star marks what is adsorbed. Each fragment is alone in its cell on a clean face, where a film that grows is crowded and rough. Energies are electronic, with no zero-point energy unless they say so. Against 15 barriers of small molecules on Ru, Rh, Ir and NiAl, derived from measurements (three are those of functionals that match molecular beams, one of them RPBE), the mean absolute error was 0.41 eV (46% of the mean size) in rev-vdW-DF2, 0.50 (55%) in r²SCAN+rVV10, 0.35 (39%) in optB88-vdW and 0.16 (18%) in RPBE. On average rev-vdW-DF2 put the 7 from the gas 0.56 eV (77%) too low, the 5 splittings on the surface 0.29 eV (31%) too low and the 3 recombinations 0.28 eV (22%) too high. In rev-vdW-DF2, 29 differences between them of over 0.2 eV (0.87 on average) were 58% off, and 86% had the right sign. So rev-vdW-DF2 missed our pass mark (0.2 eV and 25%, with differences under 50% off and 85% right in sign). RPBE met it. Trends between faces are barely tested. No measured case had a halogen, a precursor or a large ligand, or was on Mo or a silicide."], "members": [{"member": "Cu(111)", "rev-vdW-DF2": 0.54, "r²SCAN+rVV10": 0.59, "optB88-vdW": 0.51, "RPBE": 0.51}, {"member": "Ir(100)", "note": "The saddle's mode hardly changes the reacting C–F distance, so it's mainly another motion, such as a turn, a slide or an approach to the slab.", "rev-vdW-DF2": 0.99, "r²SCAN+rVV10": 1.07, "optB88-vdW": 0.95, "RPBE": 0.88}], "agreement": {"margin": 0.05, "all methods but RPBE": {"on_each_member's_sign": {"agree": 2, "disagree": 0}, "on_each_pair's_order": {"agree": 1, "disagree": 0}}, "all methods": {"on_each_member's_sign": {"agree": 2, "disagree": 0}, "on_each_pair's_order": {"agree": 1, "disagree": 0}}, "r²SCAN+rVV10 against rev-vdW-DF2": {"on_each_member's_sign": {"agree": 2, "disagree": 0}, "on_each_pair's_order": {"agree": 1, "disagree": 0}, "mean_difference": 0.065, "mean_absolute_difference_as_percent_of_the_mean_size": 8.5, "mean_absolute_difference_in_changes_between_members_as_percent_of_their_mean_size": 6.7}, "optB88-vdW against rev-vdW-DF2": {"on_each_member's_sign": {"agree": 2, "disagree": 0}, "on_each_pair's_order": {"agree": 1, "disagree": 0}, "mean_difference": -0.035, "mean_absolute_difference_as_percent_of_the_mean_size": 4.6, "mean_absolute_difference_in_changes_between_members_as_percent_of_their_mean_size": 2.2}, "RPBE against rev-vdW-DF2": {"on_each_member's_sign": {"agree": 2, "disagree": 0}, "on_each_pair's_order": {"agree": 1, "disagree": 0}, "mean_difference": -0.07, "mean_absolute_difference_as_percent_of_the_mean_size": 9.2, "mean_absolute_difference_in_changes_between_members_as_percent_of_their_mean_size": 17.8}}}]}